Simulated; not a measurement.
{"formula": "KI", "space_group": "Fm-3m", "property": "the volume at which its energy is least, and the bulk modulus", "method": {"name": "AFQMC on the volume, starting from the crystal as relaxed in r²SCAN+rVV10", "program": "Our DFT code; VASP 6.6.1", "by_quantity": ["bulk modulus: AFQMC, under hydrostatic pressure; in a supercell of 8 atoms, carried to the infinite crystal by the RPA", "volume: AFQMC; in a supercell of 8 atoms, carried to the infinite crystal by the RPA"], "in_general": "Auxiliary-field quantum Monte Carlo (AFQMC), without a constraint, in a supercell of up to 168 electrons, carried to the infinite crystal by Hartree–Fock and the random-phase approximation (RPA). It takes three volumes, without vibrations. For twelve simple crystals its volumes lay 0.9% above the measurements in Goldzak et al. (2022) on average, and r²SCAN's 1.2%. Its bulk moduli missed by 2% (at most 8%), and r²SCAN's by 3%. Our DFT code does the random walk, with harder atomic datasets than a ground state's, at their own cutoff. VASP gives Hartree–Fock and the RPA. Our own scripts choose the supercells, extrapolate in the basis and the k-mesh, and add the parts.", "caveats": ["Our DFT code calculated the energy by auxiliary-field quantum Monte Carlo (AFQMC) at 38.89, 42.98 and 47.50 Å³ per atom, in a supercell of 8 atoms at one k-point, with a basis made from PBEsol's orbitals. VASP carried it to the infinite crystal by the random-phase approximation (RPA) on Hartree–Fock orbitals.", "The errors are judged from the walk's noise, and from our tests on other crystals against measurements and in larger supercells."]}, "notes": ["Our DFT code calculated the energy by auxiliary-field quantum Monte Carlo (AFQMC) at 38.89, 42.98 and 47.50 Å³ per atom, in a supercell of 8 atoms at one k-point, with a basis made from PBEsol's orbitals. VASP carried it to the infinite crystal by the random-phase approximation (RPA) on Hartree–Fock orbitals.", "The errors are judged from the walk's noise, and from our tests on other crystals against measurements and in larger supercells. The curve's shape is r²SCAN+rVV10's: the volume takes only its slope from AFQMC, and the bulk modulus its curvature too."], "values": {"volume_by_AFQMC_in_Å³_per_atom": 42.7, "correction_by_AFQMC_to_the_volume_in_%": -0.7, "bulk_modulus_by_AFQMC_in_GPa": 14}, "structure": {"cell": {"a": 7.006}, "sites": [["K", "4a", 0, 0, 0], ["I", "4b", 0.5, 0.5, 0.5]], "relaxed_in": "r²SCAN+rVV10", "starting_structure": "a measured one from the Crystallography Open Database"}, "notes_on_the_results": {"notes": ["Volume by AFQMC: 42.70 ± 0.56 Å³ per atom, with the atoms at rest, which is 0.7% smaller than r²SCAN+rVV10's 42.98. That makes a = 6.991 ± 0.031 Å. The difference is no more than the error, so it doesn't settle which volume is the larger.", "Bulk modulus by AFQMC: 14 ± 2 GPa, at that volume. On the same path r²SCAN+rVV10 gives 14 GPa, at its own volume.", "From the smallest volume to the largest, AFQMC's energy changes by 1 meV per atom, and r²SCAN+rVV10's by −4. Of AFQMC's, Hartree–Fock gives −137, the RPA's correlation 115 and the walk 23.", "Found in the same way, and set against r²SCAN+rVV10's, the volume with Hartree–Fock alone is far over 5% larger, and with the RPA on Hartree–Fock orbitals it is about 3% larger."], "on_the_method": {"uncertainty_of_the_calculation": {"bulk modulus": "2.0 GPa", "volume": "0.56 Å³ per atom"}}}, "run_times": {"this_calculation": ["Our DFT code, PBEsol ground state (2 atoms, 36 k-points): 2 s on 4 vCPUs (Intel Xeon).", "Our DFT code, r²SCAN+rVV10 relaxation in a fixed cell, 3 runs (2 atoms, 432 k-points, 1 step): 4 to 8 s each on 4 vCPUs (Intel Xeon), summing to 19 s.", "Our DFT code, free-projection AFQMC energy with its PBEsol orbitals, 3 runs (8 atoms, 1 k-point, 56 correlated electrons, 182 orbitals): from 11 min (statistical error of 0.6 meV per atom) to 19 min (statistical error of 0.8 meV per atom) on 32 vCPUs (Intel Xeon), summing to 43 min."]}}